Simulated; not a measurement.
{"material": "amorphous Cu₄₄Zr₂₉Ni₁₆B₁₁", "nominal_atomic_percent": {"B": 11.0, "Cu": 44.0, "Ni": 16.0, "Zr": 29.0}, "how_its_cells_were_made": "The learned potential PET-MAD-S 1.6 cooled 6 melts of about 100 atoms (starting temperature 3400 to 3700 K) at 92 to 100 K/ps, with its pressure corrected to DFT's, to 45% of their starting temperature, and then to 300 K in a few ps. VASP, in r²SCAN at one k-point, without spin, then relaxed each glass's atoms and volume at 0 K. So fast a quench leaves more disorder than a real glass has, and the composition may really crystallise or unmix.", "cell": "Number 3 of 6. One cell's values scatter about the glass's.", "atoms_in_the_cell": {"B": 11, "Cu": 43, "Ni": 16, "Zr": 28}, "structure": {"method": "A learned potential's quench, relaxed in r²SCAN by VASP.", "cubic_cell_side_angstrom": 11.117, "positions_angstrom": {"B": [[8.23, 1.26, 8.55], [11.06, 3.67, 0.23], [8.97, 7.48, 5.45], [1.09, 9.07, 5.23], [4.88, 9.86, 6.48], [10.64, 11.04, 1.51], [1.93, 8.02, 6.24], [1.93, 8.19, 0.11], [6.23, 9.05, 7.36], [3.62, 3.06, 1.36], [7.4, 2.25, 1.0]], "Cu": [[6.17, 2.48, 7.49], [9.57, 4.99, 10.86], [9.62, 10.78, 7.68], [2.69, 6.07, 6.19], [7.63, 6.25, 10.04], [0.63, 5.56, 7.27], [5.32, 10.25, 11.08], [11.08, 3.42, 6.47], [1.83, 6.72, 1.86], [7.99, 5.89, 1.41], [0.53, 8.86, 9.86], [2.58, 4.73, 8.55], [1.82, 7.38, 8.38], [1.85, 1.94, 5.7], [3.55, 10.41, 2.86], [5.33, 6.03, 5.82], [10.42, 5.98, 2.0], [3.18, 9.11, 9.78], [7.51, 0.12, 0.88], [3.54, 1.33, 4.36], [3.5, 6.72, 10.09], [0.5, 0.07, 9.09], [9.54, 1.05, 3.04], [9.55, 7.68, 10.37], [10.94, 0.78, 5.99], [1.67, 4.27, 4.94], [3.44, 5.06, 0.74], [10.35, 4.55, 4.22], [2.0, 8.63, 3.31], [7.44, 0.1, 3.93], [5.76, 8.01, 9.65], [10.19, 1.86, 8.04], [6.9, 4.41, 6.47], [3.02, 0.42, 9.24], [1.58, 2.13, 8.01], [3.98, 2.52, 8.64], [8.87, 7.75, 3.2], [5.0, 10.32, 8.58], [9.89, 6.07, 8.67], [4.06, 1.37, 0.06], [9.46, 5.45, 6.33], [0.03, 3.84, 9.08], [5.64, 6.33, 0.29]], "Ni": [[0.12, 2.41, 4.1], [0.23, 1.86, 1.44], [7.36, 2.46, 3.1], [3.42, 8.99, 5.18], [4.28, 0.89, 6.75], [3.74, 3.48, 3.32], [5.87, 4.09, 4.28], [6.08, 6.93, 2.66], [5.94, 1.91, 5.02], [5.96, 9.75, 2.5], [9.82, 10.11, 10.97], [5.1, 10.75, 4.69], [2.62, 1.51, 2.07], [8.24, 9.06, 6.73], [9.02, 10.03, 2.3], [7.42, 3.91, 10.89]], "Zr": [[1.4, 4.05, 2.32], [5.84, 4.16, 1.71], [4.04, 8.22, 1.35], [11.01, 8.57, 1.53], [9.56, 1.56, 10.71], [4.05, 3.56, 6.15], [1.81, 10.76, 0.46], [6.4, 8.52, 4.83], [5.26, 4.85, 9.17], [8.73, 2.57, 5.32], [10.71, 8.3, 7.26], [7.47, 8.44, 0.95], [4.22, 7.74, 7.47], [5.37, 1.17, 2.32], [8.37, 3.78, 8.55], [7.79, 9.81, 9.27], [9.7, 9.77, 4.81], [0.31, 6.87, 4.5], [9.3, 3.51, 2.03], [6.34, 1.63, 9.97], [6.97, 0.18, 6.66], [2.04, 2.83, 10.59], [7.81, 5.62, 4.2], [1.01, 0.04, 3.53], [7.41, 6.86, 7.47], [2.21, 10.44, 6.96], [0.91, 5.97, 10.59], [3.79, 6.03, 3.73]]}}, "density": {"method": "The volume that VASP's r²SCAN gave after the learned potential's quench.", "known_error": "Against 31 measured amorphous metals it was 3% high on average, and its root-mean-square error in a change was 9%.", "g_per_cm3": 7.67}, "resistivity": {"method": "Calculated by the Kubo–Greenwood formula, in r²SCAN without spin, by our plane-wave PAW DFT code, at 500 eV on a shifted 3×3×3 mesh. The formula's delta function is broadened to a half-width of 0.1 eV at 1/e of its height. The conductivity is averaged over the axes. The structure is VASP's relaxed one, with no thermal motion, so the temperature enters only by the Fermi function. Spin–orbit coupling, localisation beyond the cell, and a real sample's impurities, voids and surfaces are left out.", "known_error": "It narrowly missed our bar on 93 measured amorphous metals with under 40% of Mn, Fe and Co. It was about 10% low on average, and the root-mean-square error of the logarithm was 26% (32% among films), against 53% for one constant. By a split made afterwards, the 71 that are based on transition metals give 21% against 28%, with 83% of clearly different pairs in the right order, where our bar is 85%. All ten that measure over 300 µΩ cm came out at 0.4 to 0.7 of that. Only one of the 93 held nitrogen, and none was a boride or phosphide of an early transition metal.", "at_300_k_microohm_cm": 160.0, "at_other_broadenings_microohm_cm": {"0.05 eV": 175.0, "0.2 eV": 162.0, "0.4 eV": 169.0}, "notes_on_the_results": {"cautions": ["Among the checked alloys that were calculated at 100 to 200 µΩ cm, one constant did as well as this method (22%), so a small difference from another such alloy may not be real."]}}, "density_of_states": {"method": "Our sums over the same levels, in r²SCAN without spin, by our plane-wave PAW DFT code, each broadened by exp(−x²/s²) with s = 0.15 eV, and counting both spins.", "known_error": "It wasn't checked against measurements. A measured Sommerfeld coefficient is larger than the bare one, by the electrons' coupling to vibrations and spins.", "at_the_fermi_level_per_ev_and_atom": 0.61}, "run_times": ["r²SCAN ground state and Kubo–Greenwood sums in our DFT code (98 atoms): 208 s on 16 vCPUs (AMD EPYC)."]}